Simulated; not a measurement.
{"formula": "LaMg3Bi3", "space_group": "R-3", "property": "point defect", "of": {"defect": "Zr on La's site"}, "method": {"name": "HSE06 supercell at one k-point, with the atoms held where r²SCAN+rVV10 left them after a search in PBEsol, and corrected for its size", "program": "VASP 6.6.1, with our DFT code for the band gap and the permittivities, our DFT code for the step to the valence-band top, and pydefect 0.10.1 for the correction", "known_error": "Twenty donors' levels were 0.13 eV from measured ones on average, but the eight deeper than 0.1 eV were 0.3 off and the worst 1.2. Any check of this hybrid's levels against measurement, here or in the notes, used r²SCAN's step from the supercell's highest filled level to the valence-band top. None was repeated with the hybrid's own step, which is used here. That step is calculated in our DFT code, and is taken to be the same in VASP."}, "notes": ["Charges from +1 to −3 were calculated, in a supercell of 56 atoms whose images lie 12.2 Å apart. There, at one mean-value k-point, away from Γ, VASP relaxed 19 defect structures with PBEsol, and then, with r²SCAN+rVV10, the best at each charge that the defect held. A relaxation stops, often at its first step in the second functional, once it is predicted to gain under 4 meV more in the first or 8 meV in the second, and that gain is counted. One that runs out of steps may have up to 50 meV left. The size correction (after Kumagai and Oba) uses a static permittivity of 18 to 24 by axis.", "Each charge's spin was chosen at a k-point that splits degenerate levels, and in PBEsol unless another came close there, so a higher one may be the true one. Only the nearest neighbours are listed, so longer bonds may be left out.", "The remaining notes are on the crystal's structure and ground state.", "Without spin–orbit coupling, the gap in r²SCAN+rVV10 of a compound of Pb, Bi or Po can be far wider than the real one, as it is in PbTe and Bi₂Te₃.", "With spin–orbit coupling a gap in r²SCAN+rVV10 is usually too narrow, so it needn't be nearer the real one than the gap without."], "caution": "Some of these results are doubtful; see the notes after them.", "structure": {"cell": {"a": 8.25, "c": 22.95}, "sites": [["La", "6c", 0, 0, 0.1663], ["Mg", "18f", 0.0022, 0.3343, 0.6235], ["Bi", "18f", 0.0014, 0.3319, 0.42]], "relaxed_in": "r²SCAN+rVV10", "starting_structure": "a guess, made by putting other elements into another crystal's structure, and relaxing or resizing it with learned potentials"}, "values": {"host_band_gap_eV": 1.04, "stable_charges": [1, 0, -1], "transition_levels": [{"charges": "+1/0", "above_valence_band_eV": 0.42, "below_conduction_band_eV": 0.63}, {"charges": "0/-1", "above_valence_band_eV": 0.89, "below_conduction_band_eV": 0.16}]}, "ground_state": {"method": "r²SCAN+rVV10", "program": "our DFT code", "energy_above_hull_meV_per_atom": 0, "magnetic_order": "none"}, "notes_on_the_results": {"notes": ["VASP then ran HSE06 on five of the defect's structures and on the perfect cell, with the atoms held. Those are the states that were stable in r²SCAN or might become so, with any other spin that lay lowest in PBEsol but that neither of the two could hold, and the hybrid hasn't tested any other charge. The valence-band top is the perfect cell's highest level, moved by HSE06's own step from its k-point to the true top, and the gap of 1.0 eV is HSE06's by our DFT code. These values leave out spin–orbit coupling, which narrows the ground state's gap by 0.48 eV. The step from the perfect cell's highest filled level to the valence-band top is 0.21 eV, by two HSE06 runs in our DFT code on r²SCAN+rVV10's structures: the perfect supercell at its one k-point, and the crystal's own cell on a k-mesh. Having only one k-point shifts that level, usually downwards through the exact exchange, and counting the step from it cancels that error.", "As the Fermi level rises through the gap, the defect's charge goes from +1 to 0, then −1. (+1/0) lies 0.42 eV above the valence-band top and 0.63 eV below the conduction-band bottom. (0/−1) lies 0.89 eV above the valence-band top and 0.16 eV below the conduction-band bottom.", "Counting from the valence-band top, the study from r²SCAN+rVV10's energies, in the same gap, has (+1/0) at 0.49 eV; (0/−1) at 0.87 eV.", "At a charge of +1, it has 6 Bi at 3.10 to 3.18 Å and 6 Mg at 3.87 to 4.03 Å, where La had 6 Bi at 3.31 Å and 6 Mg at 3.94 to 3.97 Å. At a charge of 0, with one unpaired electron and 86% of the atoms' spin on one Zr, it has 6 Bi at 3.17 to 3.21 Å and 6 Mg at 3.89 to 4.02 Å, where La had 6 Bi at 3.31 Å and 6 Mg at 3.94 to 3.97 Å. At a charge of −1, with two unpaired electrons and 84% of the atoms' spin on one Zr, it has 6 Bi at 3.15 to 3.26 Å and 6 Mg at 3.82 to 4.06 Å, where La had 6 Bi at 3.31 Å and 6 Mg at 3.94 to 3.97 Å.", "In HSE06 some of the charge is in a band at a charge of −3, so that state is left out.", "Where Zr has a partly filled d or f shell, its levels are less sure, since its structures and spins come from semilocal functionals, and a hybrid too can misplace such a shell. Much of the conduction-band bottom lies on La, whose 4f levels r²SCAN+rVV10 misplaces, so the defect's levels are less sure than usual."]}, "run_times": {"this_property": ["Our DFT code, r²SCAN single point, 2 runs (14 atoms): 7 s (25 k-points) and 18 s (98 k-points) on 4 vCPUs (AMD EPYC).", "Our DFT code, r²SCAN single point with band energies, 2 runs (14 atoms, 25 k-points): 8 s (bands at 32 k-points) and 15 s (bands at 44 k-points) on 16 vCPUs (AMD EPYC).", "Our DFT code, r²SCAN single point with band energies (14 atoms, 25 k-points, bands at 15 k-points): 11 s on 4 vCPUs (AMD EPYC).", "Our DFT code, HSE06 single point with band energies (14 atoms, 50 k-points, bands at 1 k-point): 2.5 min on 16 vCPUs (AMD EPYC).", "Our DFT code, r²SCAN single point with band energies (14 atoms, 50 k-points, bands at 4 k-points): 26 s on 4 vCPUs (Intel Xeon).", "Our DFT code, r²SCAN DFPT Γ-point phonons, permittivity and Born charges with their ground state (14 atoms, 4×4×4 k-mesh, 6×6×6 k-mesh for the density and further k-points of its own for the field's response): 3.4 min on 16 vCPUs (AMD EPYC).", "pydefect, finite-size charge corrections, 30 runs: 2 to 4 s each on 4 vCPUs, summing to 74 s.", "Our DFT code, HSE06 single point of the perfect supercell for the step to the valence-band top (56 atoms, 1 k-point): 94 s on 16 vCPUs (Intel Xeon).", "Our DFT code, HSE06 single point with band edges for the step to the valence-band top (14 atoms, 64 k-points): 80 s on 16 vCPUs (Intel Xeon).", "Its runs, timed or not, include those on the perfect crystal, and the semilocal search for the defect's structures."]}}